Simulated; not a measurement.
{"formula": "K2LiUSe4", "space_group": "P2/m", "property": "electric field gradients and quadrupole couplings", "method": {"name": "r²SCAN+rVV10", "program": "dft", "known_error": "In our tests on 74 crystals, none a known magnet or with a U, 83 quadrupole couplings lay typically 10% from the measured ones, but small ones can be far off, and in four salts with nearly degenerate d orbitals Fe's Mössbauer splittings were mostly 1.6 to 3 times too large."}, "notes": ["The gradients are for atoms at rest. Vzz is the tensor's principal value of largest size. A coupling is the size of eQVzz/h, for the isotope's tabulated quadrupole moment Q (Stone, IAEA, INDC(NDS)-0833, 2021). A site's number counts its element's sites in the structure's order.", "Spin–orbit coupling is left out, which can move the gradients at and beside U. In our tests it moved some heavy elements' by next to nothing, and Bi's in Bi₂Se₃ by over half.", "The gradients are those of the magnetic state, whose order, uneven filling of the orbitals or slight distortion can give a site a gradient or an asymmetry that the structure's symmetry forbids. Where it makes a site's atoms differ, the largest is given. An NQR line leaves out the hyperfine field of that order, which would split it.", "The remaining notes are on the crystal's structure and ground state.", "A partly filled 5f shell has several states in r²SCAN, and a calculation can end in one that is up to 0.1 eV per atom above the lowest, with another gap and another ranking of the magnetic orders.", "The ground state's moments on uranium are the spins alone, without the orbital moments that spin–orbit coupling brings. The real moments on uranium, and their order, may be quite different, or they may vanish.", "r²SCAN puts the filled 5f levels of uranium too high and the empty ones too low, so the real gap may be much wider than r²SCAN's.", "With spin–orbit coupling a gap in r²SCAN+rVV10 is usually too narrow, so it needn't be nearer the real one than the gap without.", "r²SCAN+rVV10 can choose the wrong magnetic order, or give one to a crystal that really has none."], "caution": "Some of these results are doubtful; see the notes after them.", "structure": {"cell": {"a": 6.97, "b": 4.239, "c": 7.824, "beta": 107.5}, "sites": [["K", "1a", 0, 0, 0], ["K", "1e", 0.5, 0.5, 0], ["Li", "1f", 0, 0.5, 0.5], ["U", "1g", 0.5, 0, 0.5], ["Se", "2m", 0.2519, 0, 0.701], ["Se", "2n", 0.2702, 0.5, 0.3]], "relaxed_in": "r²SCAN+rVV10", "starting_structure": "a calculated one from the Alexandria database"}, "values": {"sites": {"K1": {"Vzz_1e21_V_per_m2": -1.56, "asymmetry": 0.07, "isotope": "39K", "quadrupole_coupling_size_MHz": 2.28, "highest_NQR_line_MHz": 1.14}, "K2": {"Vzz_1e21_V_per_m2": -1.96, "asymmetry": 0.5, "isotope": "39K", "quadrupole_coupling_size_MHz": 2.85, "highest_NQR_line_MHz": 1.48}, "Li": {"Vzz_1e21_V_per_m2": 0.02, "asymmetry": 0.49, "Vzz_axis": "at 59° to its shortest bond (to Se)", "isotope": "7Li", "quadrupole_coupling_size_MHz": 0.02, "highest_NQR_line_MHz": 0.01}, "U": {"Vzz_1e21_V_per_m2": null}, "Se1": {"Vzz_1e21_V_per_m2": -1.5, "asymmetry": 0.41}, "Se2": {"Vzz_1e21_V_per_m2": -6.05, "asymmetry": 0.14}}}, "ground_state": {"method": "r²SCAN+rVV10", "program": "dft", "energy_above_hull_meV_per_atom": 25, "magnetic_order": "antiferromagnetic"}, "notes_on_the_results": {"notes": ["In 10²¹ V/m², Vzz comes out as −24.0 (asymmetry 0.97) at U. That isn't given as a value, since the f shell may be partly filled, and this calculation can't be relied on for which of its orbitals are filled.", "Where the asymmetry is near 1, Vzz's sign and axis say little."]}, "run_times": {"this_property": ["r²SCAN+rVV10 single point with electric field gradients (16 atoms, 90 k-points, spin-polarised): 52 s on 16 vCPUs (Intel Xeon)."]}}